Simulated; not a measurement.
{"formula": "SrNiIrO6", "space_group": "P312", "property": "refractive index and optical absorption", "method": {"name": "r²SCAN+U by independent particles, moved to HSE06's gap, without excitons, local fields, phonons or spin–orbit coupling", "program": "dft"}, "notes": ["Spin–orbit coupling, which is left out, may change the gap and this spectrum.", "The onsets share the error of HSE06's gap. In our one test on a magnet of a 4d or 5d metal HSE06's gap was about 2 eV wider than the measured one, and in 44 magnetic insulators of 3d metals it missed by 0.7 eV on average.", "The remaining notes are on the crystal's structure and ground state.", "The magnetic orders were compared without spin–orbit coupling, which is strong on Ir, and can change which is lowest.", "r²SCAN+U can choose the wrong magnetic order, or give one to a crystal that really has none."], "caution": "Some of these results are doubtful; see the notes after them.", "values": {"refractive_index_at_long_wavelengths": 2.61, "electronic_permittivity": 6.79, "refractive_index_at_589_nm": 3.18, "refractive_index_at_589_nm_by_polarisation": {"across c": 3.37, "along c": 2.75}, "birefringence_at_long_wavelengths": 0.37, "birefringence_at_589_nm": 0.626, "abbe_number": null, "onset_of_direct_absorption_at_1_per_μm_eV": 1.9, "onset_above_band_gap_eV": 0.06, "onset_of_direct_absorption_at_10_per_μm_eV": 2.31, "direct_absorption_at_589_nm_per_μm": 8.6, "efficiency_of_an_ideal_solar_cell_0.5_μm_thick_by_direct_absorption_percent": 23.9}, "structure": {"cell": {"a": 5.007, "c": 5.425}, "sites": [["Sr", "1a", 0, 0, 0], ["Ni", "1d", "1/3", "2/3", 0.5], ["Ir", "1f", "2/3", "1/3", 0.5], ["O", "6l", 0.3677, -0.0084, 0.6923]], "relaxed_in": "r²SCAN+U (U = 2.4 eV on Ni)", "starting_structure": "a calculated one from the Alexandria database"}, "ground_state": {"method": "r²SCAN+U", "program": "dft", "energy_above_hull_meV_per_atom": 54, "magnetic_order": "antiferromagnetic"}, "notes_on_the_results": {"notes": ["The shift to HSE06's gap, of 1.22 eV, is probably set by d or f levels. It would then be false for the other transitions, and this spectrum far from the real one.", "Every transition is moved up by 1.22 eV, which makes the least direct gap 1.90 eV, as in HSE06. The band gap in HSE06 is 1.83 eV, and without phonons nothing is absorbed between the two.", "The transition across r²SCAN+U's least direct gap is forbidden or nearly so: its Kane energy 2|p|²/m is under 0.01 eV. No transition at that point up to 3.0 eV higher has a mean Kane energy of 1 eV.", "Up to 9 eV, the mean ε₂, smoothed, has peaks of 9.0 at 3.3 eV, 7.5 at 4.3 eV and 8.3 at 8.1 eV.", "Light of 589 nm lies above the direct gap, so the index there is the real part of a complex one, which we haven't tested and which can change fast with the wavelength. The mean index doesn't rise from 656 nm to 486, where it is 3.15 and 3.03, so it has no Abbe number.", "Sunlight (AM1.5G) offers 18.7 mA/cm² above the band gap of 1.83 eV, of which a film 500 nm thick on a mirror, with no reflection at its front, absorbs 16.9 by direct transitions. With only the radiative loss of a perfect absorber with that gap, a film's efficiency would be 23.9%. That is as uncertain as the absorption near the edge.", "The shift exceeds the gap that it corrects, so the strength of the absorption near the edge is uncertain. Where that absorption is strong, the index is uncertain too, even at long wavelengths. In a magnet one shift for all transitions is crude, and those within an ion's own shell, which colour many such crystals, are missing. Its magnetic order, with its orbitals, has less symmetry than the given structure, and so adds to any difference between polarisations. Domains, or warmth, would average that part out. If p, d or f levels of Ir form a band edge, spin–orbit coupling mixes them, which can brighten a weak or forbidden transition, though not one that parity forbids.", "The order of its spins splits polarisations that the given structure makes alike, so the spread of the onsets is unsure, and the birefringence may owe something to that order.", "HSE06 can hold up moments and open a false gap in a compound of a 4d or 5d metal that is really a metal, as many ruthenates and molybdates are.", "If this gap lies between the filled and the empty d levels of Ni, HSE06 may overstate it, since in pyrite it sets such levels over 1 eV farther apart than GW does (Zhang and Jiang, 2021, Front. Chem. 9, 747972). The onsets would then be too high, and the index too low.", "The remaining notes are on the crystal's structure and ground state.", "In its magnetic order, a distortion shifts atoms by up to 0.01 Å, which is averaged out in the structure that is given.", "The crystal has moments on Ir, which has no U, and in our tests on such compounds the gap in r²SCAN+U was typically a third of HSE06's."], "on_the_method": {"known_error": "In our test on pyrite, in which so large a shift was set by d levels, this method put the edge of absorption over 1 eV too high."}}, "run_times": {"this_property": ["HSE06 single point with band energies (36 atoms, 16 k-points, bands at 5 k-points, spin-polarised): 3.5 min on 16 vCPUs (AMD EPYC).", "r²SCAN+U single point with independent-particle optics, 2 runs (36 atoms, 128 k-points, spin-polarised): 6.5 min (1 k-point for the optics, 106 empty bands) and 1.8 h (163 empty bands) on 16 vCPUs (AMD EPYC).", "Together these used 32 vCPU-hours."]}}